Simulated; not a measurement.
{"material": "amorphous SiO₂/largely crystalline HfO₂ with an oxide layer of 75% Ce and 25% Nb", "family": "dipole layers between amorphous silica and largely crystalline hafnia", "design": {"dopant": "Nb", "codopant": "Ce", "share": 75}, "added_cations_1e14_per_cm2": {"Ce": 5.44, "Nb": 1.81}, "method": "Learned potentials made this structure. NEP89 quenched the two films, and PET-MAD relaxed them, and then, with every mass set to 25 u, melted the middle of the stack at 5000 K, held it at 3200 K for 4.5 ps, cooled it to 1400 K in 9 ps and then to 100 K, and relaxed it. r²SCAN at 500 eV (PAW, Γ point, dipole correction) then relaxed it for up to 12 steps, towards 0.12 eV/Å. Atoms tagged 0 stayed where the potentials put them, and those tagged 2 moved as one body. The undoped stacks' and crystalline oxides' values were calculated beforehand in the DFT code, with the same PAW files. A threshold shift is the vacuum step of a blank, which is the same stack with a layer of HfO₂, less this stack's.", "check_against_measurements": "This method missed its check: for six elements, differences between mean shifts were 0.32 V off, where 0.25 was allowed and predicting no change gives 0.44. That supports a large change's direction, and not its size. The other quantities are unchecked. No measured shift was compared for Ce. No measured shift was compared for Nb.", "limits": "There is no silicon channel, gate metal or fixed charge, and the layer was put at the interface by hand. The potentials have no explicit long-range electrostatics. PET-MAD's energies favour large dipoles more than r²SCAN's do, so it probably exaggerates differences between layers. The slab's free faces can set its gap. The melt's height is fixed by an assumed volume for each oxide, which the added thickness mostly repeats.", "note": "This is one small glass. Its step scatters from glass to glass by 0.6 to 1.2 V, depending on the layer, so only the mean of many is a prediction. A state's shares are as the DFT code divides it among the atoms, and another division would give other shares.", "zero_of_the_shifts": "The blank only adds HfO₂ to HfO₂, which should shift nothing, yet its vacuum step lies 0.26 ± 0.05 V from that of the stack with no layer, for an unknown cause. So the zero of these shifts is unsure by about that much, and those from the blank were mostly more negative than the measured ones.", "threshold_shift_of_all_cells_V": {"mean": -0.548, "standard_error": 0.058, "cells": 121, "mean_from_the_stack_with_no_layer": -0.285}, "r2SCAN": {"vacuum_step_hafnia_less_silica_eV": -0.775, "slab_gap_eV": 1.054, "highest_filled_state_shares": {"O": 0.95, "Si": 0.0, "Hf": 0.05, "Ce": 0.0, "Nb": 0.0}, "lowest_empty_state_shares": {"O": 0.03, "Si": 0.0, "Hf": 0.0, "Ce": 0.96, "Nb": 0.0}, "threshold_shift_V": -0.639, "largest_force_left_eV_per_angstrom": 0.152, "dopants": {"Ce": {"effective_coordination_number": 4.76, "oxygen_bond_angstrom": 2.221, "share_of_its_oxygens_on_Si": 0.52, "share_of_its_oxygens_on_Hf": 0.28}, "Nb": {"effective_coordination_number": 4.17, "oxygen_bond_angstrom": 1.883, "share_of_its_oxygens_on_Si": 0.12, "share_of_its_oxygens_on_Hf": 0.25}}, "Si_O_Si_bridges": 41, "oxygens_on_one_Si": 14, "O_O_bonds": 0}, "structure_from_the_learned_potentials": {"cell_angstrom": [10.5, 10.5, 29.0], "elements": "O O O O O Si Si O Si Si Si O Si Si O O O Si O Si Si O O Si Si Si O O O O O Si O O O O O O O O Si O O O Si O O O O O O O O Si O O O Si Si O Si Si Si O Si O Si O O O O O Hf O O O Hf O Hf O O O O O O O Hf O O O Hf Hf O O O O Hf O O O O O O Hf Hf O Hf O Hf O O Hf O O Hf Hf O O Hf O Hf O Hf O Hf O Hf O O Hf O Hf O O Hf O O O O O O O Hf Hf Ce O O O O Nb Ce O O O Ce O Ce O O O O Ce Nb Ce O O O O O", "tags": "1010110000001111001011010011000100110011101000010101110010110100101101102112222212121122122122212121111111122221112221122112111222121212212112111111111111111111111111111", "positions_angstrom": [[9.656, 7.362, 10.141], [6.463, 9.793, 5.037], [8.267, 5.989, 12.0], [7.145, 3.904, 5.418], [5.683, 5.527, 12.486], [9.326, 0.794, 8.796], [5.062, 9.721, 5.875], [4.737, 3.018, 5.961], [2.286, 0.317, 5.955], [1.471, 7.931, 7.224], [6.609, 5.971, 8.31], [3.157, 4.156, 7.691], [3.48, 3.118, 13.64], [9.613, 6.011, 11.054], [1.225, 8.206, 8.782], [2.949, 4.228, 12.538], [5.326, 6.929, 7.936], [5.747, 4.28, 6.153], [1.044, 8.853, 11.268], [3.699, 2.698, 7.151], [0.194, 8.604, 9.937], [5.198, 2.109, 10.772], [3.79, 0.089, 5.319], [5.176, 5.443, 14.12], [8.681, 3.822, 5.986], [6.807, 9.943, 8.304], [9.837, 9.997, 9.661], [3.954, 8.121, 11.078], [4.597, 8.189, 5.766], [6.177, 4.528, 7.704], [0.676, 4.201, 8.33], [3.854, 1.92, 9.855], [8.748, 3.639, 7.606], [8.982, 10.395, 5.098], [2.646, 3.021, 9.918], [6.667, 5.948, 9.938], [1.889, 9.407, 6.666], [8.011, 6.479, 7.59], [9.746, 2.183, 9.527], [7.695, 0.716, 8.79], [2.194, 4.313, 9.016], [4.516, 2.015, 8.37], [9.294, 8.282, 13.07], [9.978, 0.842, 7.314], [9.97, 1.032, 5.698], [5.452, 10.163, 7.414], [8.366, 7.775, 5.275], [2.223, 2.536, 14.466], [2.732, 6.909, 6.972], [4.484, 4.277, 18.401], [0.962, 0.732, 5.091], [4.25, 1.734, 13.07], [3.089, 0.561, 10.324], [3.365, 0.959, 16.846], [9.45, 2.54, 5.339], [2.49, 1.681, 6.828], [6.524, 7.906, 11.759], [7.912, 9.303, 5.616], [5.405, 8.828, 11.01], [6.213, 9.232, 9.639], [9.066, 6.73, 6.33], [6.744, 6.305, 11.539], [4.341, 6.862, 6.626], [4.889, 5.607, 5.721], [5.538, 1.275, 12.128], [9.337, 5.275, 5.648], [9.755, 3.691, 8.892], [5.134, 10.168, 11.927], [0.046, 7.358, 6.66], [2.346, 5.601, 9.98], [9.414, 4.715, 10.099], [7.828, 9.237, 7.25], [9.777, 9.456, 22.423], [8.632, 7.234, 15.545], [2.48, 8.668, 13.596], [0.389, 0.706, 22.143], [7.108, 7.706, 23.514], [5.957, 2.456, 23.953], [4.517, 2.454, 22.433], [3.149, 9.447, 23.896], [9.503, 9.374, 20.262], [0.704, 5.956, 23.959], [8.276, 10.094, 14.874], [5.957, 5.959, 23.953], [4.274, 5.982, 20.328], [9.58, 2.659, 20.231], [7.109, 4.206, 23.519], [3.147, 5.951, 23.907], [4.27, 9.428, 20.296], [0.39, 4.204, 22.146], [9.774, 2.456, 22.426], [2.888, 7.772, 19.774], [3.112, 0.704, 21.948], [5.637, 4.204, 22.137], [3.148, 2.446, 23.912], [2.992, 10.499, 15.586], [9.775, 5.956, 22.422], [7.134, 2.785, 16.351], [0.705, 2.453, 23.963], [6.997, 9.437, 20.049], [7.006, 5.988, 20.21], [0.661, 9.522, 16.377], [6.826, 7.608, 18.227], [5.911, 2.692, 17.935], [0.431, 5.951, 18.745], [6.477, 0.716, 18.343], [0.101, 9.299, 18.358], [5.638, 7.702, 22.128], [4.52, 5.952, 22.432], [3.114, 7.692, 21.947], [8.396, 2.46, 23.891], [8.174, 7.726, 19.828], [8.501, 9.616, 17.671], [1.601, 4.312, 18.283], [1.857, 7.701, 23.532], [1.855, 4.201, 23.539], [8.365, 4.206, 21.934], [1.701, 9.559, 19.69], [5.567, 6.018, 18.773], [8.364, 0.71, 21.934], [7.106, 0.707, 23.516], [9.587, 5.932, 20.33], [2.938, 0.736, 19.889], [8.396, 9.457, 23.884], [3.009, 4.121, 19.789], [9.534, 4.406, 18.211], [8.148, 0.683, 19.676], [3.112, 4.194, 21.955], [0.706, 9.454, 23.96], [4.522, 9.452, 22.425], [4.665, 3.919, 14.396], [1.857, 0.702, 23.534], [1.602, 7.575, 18.037], [0.393, 7.707, 22.138], [8.207, 4.271, 19.827], [5.957, 9.456, 23.946], [8.397, 5.96, 23.886], [9.948, 0.79, 18.586], [8.367, 7.704, 21.931], [1.748, 2.363, 19.91], [4.272, 7.636, 18.291], [5.635, 0.706, 22.131], [0.296, 2.651, 18.425], [5.604, 9.369, 18.536], [2.749, 6.267, 12.05], [7.128, 2.571, 19.703], [5.947, 9.184, 16.397], [0.211, 0.534, 13.234], [6.386, 5.666, 15.148], [9.82, 6.696, 14.058], [8.806, 10.275, 12.783], [1.82, 6.026, 20.154], [6.948, 4.626, 18.08], [0.284, 6.061, 12.19], [2.392, 8.31, 15.731], [10.145, 2.573, 16.381], [0.72, 1.222, 15.322], [9.352, 4.92, 14.366], [0.915, 6.88, 14.927], [3.899, 6.462, 14.107], [4.47, 2.072, 16.687], [8.097, 4.513, 16.07], [7.743, 8.883, 16.189], [2.558, 10.092, 12.143], [4.24, 2.362, 20.236], [1.907, 1.505, 17.404], [7.083, 1.224, 12.537], [9.61, 7.495, 18.367], [3.837, 0.026, 18.118]]}, "structure_after_r2SCAN": {"cell_angstrom": [10.5, 10.5, 29.0], "elements": "O O O O O Si Si O Si Si Si O Si Si O O O Si O Si Si O O Si Si Si O O O O O Si O O O O O O O O Si O O O Si O O O O O O O O Si O O O Si Si O Si Si Si O Si O Si O O O O O Hf O O O Hf O Hf O O O O O O O Hf O O O Hf Hf O O O O Hf O O O O O O Hf Hf O Hf O Hf O O Hf O O Hf Hf O O Hf O Hf O Hf O Hf O Hf O O Hf O Hf O O Hf O O O O O O O Hf Hf Ce O O O O Nb Ce O O O Ce O Ce O O O O Ce Nb Ce O O O O O", "tags": "1010110000001111001011010011000100110011101000010101110010110100101101102112222212121122122122212121111111122221112221122112111222121212212112111111111111111111111111111", "positions_angstrom": [[9.65, 7.41, 10.041], [6.463, 9.793, 5.037], [8.356, 6.021, 11.94], [7.145, 3.904, 5.418], [5.811, 5.546, 12.568], [9.289, 0.826, 8.767], [5.062, 9.721, 5.875], [4.737, 3.018, 5.961], [2.286, 0.317, 5.955], [1.471, 7.931, 7.224], [6.609, 5.971, 8.31], [3.157, 4.156, 7.691], [3.613, 3.095, 13.556], [9.651, 6.05, 10.932], [1.259, 8.23, 8.776], [3.134, 4.248, 12.458], [5.326, 6.929, 7.936], [5.747, 4.28, 6.153], [1.013, 9.012, 11.192], [3.699, 2.698, 7.151], [0.198, 8.65, 9.881], [5.273, 2.043, 10.698], [3.79, 0.089, 5.319], [5.3, 5.438, 14.204], [8.681, 3.822, 5.986], [6.807, 9.943, 8.304], [9.768, 10.004, 9.613], [4.091, 7.974, 10.951], [4.597, 8.189, 5.766], [6.177, 4.528, 7.704], [0.676, 4.201, 8.33], [3.878, 1.913, 9.853], [8.748, 3.639, 7.606], [8.982, 10.395, 5.098], [2.67, 3.021, 9.92], [6.664, 5.954, 9.949], [1.889, 9.407, 6.666], [8.011, 6.479, 7.59], [9.738, 2.186, 9.528], [7.663, 0.758, 8.749], [2.199, 4.298, 9.004], [4.516, 2.015, 8.37], [9.472, 8.248, 12.84], [9.978, 0.842, 7.314], [9.97, 1.032, 5.698], [5.452, 10.163, 7.414], [8.366, 7.775, 5.275], [2.321, 2.407, 14.214], [2.732, 6.909, 6.972], [4.678, 4.242, 17.757], [0.962, 0.732, 5.091], [4.488, 1.771, 13.029], [3.117, 0.56, 10.331], [3.546, 0.775, 16.233], [9.45, 2.54, 5.339], [2.49, 1.681, 6.828], [6.611, 7.916, 11.777], [7.912, 9.303, 5.616], [5.474, 8.784, 10.989], [6.299, 9.204, 9.641], [9.066, 6.73, 6.33], [6.814, 6.312, 11.548], [4.341, 6.862, 6.626], [4.889, 5.607, 5.721], [5.664, 1.204, 12.036], [9.337, 5.275, 5.648], [9.755, 3.688, 8.875], [5.142, 10.119, 11.883], [0.046, 7.358, 6.66], [2.38, 5.614, 9.914], [9.384, 4.741, 10.034], [7.828, 9.237, 7.25], [10.136, 9.385, 21.815], [8.781, 7.241, 15.163], [2.528, 8.337, 13.243], [0.749, 0.635, 21.535], [7.468, 7.635, 22.906], [6.316, 2.385, 23.345], [4.877, 2.383, 21.826], [3.508, 9.377, 23.288], [9.789, 9.286, 19.7], [1.064, 5.886, 23.351], [8.841, 10.211, 14.555], [6.317, 5.888, 23.345], [4.63, 5.953, 19.669], [9.999, 2.718, 19.667], [7.468, 4.136, 22.911], [3.507, 5.88, 23.299], [4.578, 9.335, 19.678], [0.75, 4.134, 21.538], [10.133, 2.386, 21.818], [3.235, 7.651, 19.207], [3.471, 0.634, 21.34], [5.996, 4.133, 21.529], [3.508, 2.376, 23.304], [3.163, 10.371, 14.917], [10.135, 5.886, 21.814], [7.285, 2.434, 15.969], [1.064, 2.383, 23.355], [7.251, 9.275, 19.524], [7.304, 5.914, 19.534], [0.924, 9.391, 15.927], [7.121, 7.565, 17.589], [6.02, 2.537, 17.606], [0.699, 5.884, 18.16], [6.583, 0.583, 17.939], [0.421, 9.248, 17.918], [5.998, 7.632, 21.52], [4.879, 5.881, 21.825], [3.474, 7.621, 21.339], [8.755, 2.389, 23.283], [8.454, 7.621, 19.24], [8.709, 9.651, 17.305], [1.858, 4.235, 17.706], [2.216, 7.631, 22.924], [2.215, 4.13, 22.931], [8.724, 4.135, 21.326], [2.014, 9.468, 19.212], [5.884, 5.915, 18.025], [8.724, 0.639, 21.326], [7.465, 0.636, 22.908], [9.898, 5.864, 19.73], [3.244, 0.633, 19.265], [8.755, 9.386, 23.276], [3.286, 4.081, 19.181], [9.783, 4.378, 17.627], [8.37, 0.487, 19.116], [3.472, 4.123, 21.347], [1.065, 9.383, 23.352], [4.881, 9.382, 21.817], [4.698, 3.943, 14.406], [2.217, 0.631, 22.926], [1.91, 7.516, 17.533], [0.752, 7.636, 21.53], [8.496, 4.176, 19.271], [6.316, 9.385, 23.338], [8.756, 5.889, 23.278], [10.27, 0.72, 18.083], [8.726, 7.633, 21.323], [2.115, 2.295, 19.357], [4.522, 7.524, 17.595], [5.994, 0.635, 21.524], [0.578, 2.595, 17.949], [5.851, 9.239, 17.967], [2.846, 6.28, 11.948], [7.518, 2.399, 19.198], [6.281, 9.245, 15.798], [0.489, 0.539, 12.868], [6.474, 5.58, 15.28], [10.032, 6.609, 13.857], [9.071, 10.172, 12.387], [2.13, 5.925, 19.559], [7.176, 4.35, 17.62], [0.409, 6.082, 11.967], [2.776, 8.088, 15.426], [10.226, 2.509, 15.96], [0.736, 1.011, 15.021], [9.55, 4.846, 14.05], [1.105, 6.68, 14.78], [4.074, 6.518, 14.252], [4.647, 1.896, 16.253], [8.343, 4.058, 15.684], [8.061, 8.933, 15.753], [2.595, 10.14, 12.181], [4.638, 2.252, 19.483], [2.122, 1.309, 16.911], [7.233, 1.058, 12.317], [9.91, 7.459, 17.784], [3.982, -0.284, 17.423]]}, "run_times": ["melt and quench of 2 cells with the learned potential PET-MAD, 64 runs (169 atoms): 2,095 to 5,695 s each on 4 vCPUs (AMD EPYC, Intel Xeon).", "r²SCAN relaxation, 127 runs (169 atoms): 546 to 6,864 s each on 16 vCPUs (AMD EPYC, Intel Xeon).", "HSE06 single point, 4 runs (169 atoms): 672 to 1,962 s each on 16 vCPUs (AMD EPYC, Intel Xeon).", "r²SCAN relaxation, with no result as it passed its time limit: 21,604 s on 16 vCPUs (Intel Xeon)."]}